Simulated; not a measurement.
{"formula": "LaCoNi2Ga4", "space_group": "R-3m", "property": "orbital make-up of the electronic states", "method": {"name": "r²SCAN, with Löwdin's projections of the states", "program": "our DFT code", "known_error": "In our tests on 61 crystals, our DFT code and VASP agreed within 0.05 eV on a centre and 1 point on a share nine times in ten, but another choice of orbitals often changes a share by 10 to 60% of itself, and typically moves a centre by 0.1 eV, or by 0.3 for an early metal's d and 0.7 for a metal's p."}, "notes": ["Our DFT code projects the states on free atoms' orbitals, made orthogonal by Löwdin's method, and our own script averages over energy, so counts and shares are approximate.", "A shell's centre is the mean energy of the middle 80% of its filled states, over all its element's atoms, and its marks are the means around their 10% and 90% points. Its count includes its share of the bonds, so a formally empty shell has one too.", "Energies are from the Fermi level, and states are counted down to −12 eV, or −17 for La 5d, Ga 4s and Ga 4p. A shell may have gaps between its marks, so its centre is a mean and needn't be a level. Weight in a distant band can pull a mark far out, and the centre too.", "Densities of states are of both spins, and are converged to about 5%, except beside narrow peaks and in dips. Those at the Fermi level are averaged over about 0.1 eV, so beside a steep edge they take in its tail.", "The rest of the states lies in shells that aren't named, such as most elements' outer s, or in no orbital, as between the atoms. Most metals' empty p shells aren't projected on, so their neighbours' counts and shares take in part of that weight.", "The d shell of La is wide enough to take in part of the neighbours' states, so its weight in the filled states and at the Fermi level can be too high.", "The f shell of La is empty in the free atom, so its count is mixed in from other states, and its weight in the filled states and at the Fermi level depends much on the projection.", "The remaining notes are on the crystal's structure and ground state.", "r²SCAN puts the magnetic metals Cr, Fe and Co too low in energy beside many of their compounds, so one that has been made can seem unstable, most of all where that element is among its competing phases.", "r²SCAN can give a metal moments that are too large, or that the real one lacks, and can choose the wrong order."], "caution": "The crystal's structure or ground state is in some doubt; see the notes after the results.", "values": {"filled_shells": {"La 5d": {"electrons_per_atom": 2.1, "centre_eV": -1.99, "lower_mark_eV": -6.1, "upper_mark_eV": -0.3}, "La 4f": {"electrons_per_atom": 0.1, "centre_eV": -1.33, "lower_mark_eV": -4.1, "upper_mark_eV": -0.1}, "Co 3d": {"electrons_per_atom": 7.9, "centre_eV": -2.1, "lower_mark_eV": -4.2, "upper_mark_eV": -0.8}, "Ni 3d": {"electrons_per_atom": 8.9, "centre_eV": -2.02, "lower_mark_eV": -3.4, "upper_mark_eV": -1.0}, "Ga 4s": {"electrons_per_atom": 1.1, "centre_eV": -6.93, "lower_mark_eV": -10.0, "upper_mark_eV": -2.9}, "Ga 4p": {"electrons_per_atom": 2.3, "centre_eV": -3.64, "lower_mark_eV": -8.4, "upper_mark_eV": -0.8}}, "states_at_the_fermi_level_per_eV_per_atom": 0.48, "mean_states_per_eV_per_atom_in_ranges_from_the_fermi_level": {"−1.5 to 0 eV": 0.83, "−0.3 to 0 eV": 0.5, "0 to 0.3 eV": 0.46, "0 to 1.5 eV": 0.43}, "shares_at_the_fermi_level_percent": {"Ga 4p": 26, "Ni 3d": 24, "La 5d": 19, "Co 3d": 19, "Ga 4s": 3, "La 4f": 3, "the rest": 6}, "states_at_the_fermi_level_per_eV_per_atom_of_its_element": {"La 5d": 0.73, "La 4f": 0.12, "Co 3d": 0.7, "Ni 3d": 0.46, "Ga 4s": 0.033, "Ga 4p": 0.25}}, "structure": {"cell": {"a": 4.064, "c": 26.902}, "sites": [["La", "3a", 0, 0, 0], ["Co", "3b", 0, 0, 0.5], ["Ni", "6c", 0, 0, 0.2268], ["Ga", "6c", 0, 0, 0.1333], ["Ga", "6c", 0, 0, 0.4091]], "relaxed_in": "r²SCAN", "starting_structure": "a calculated one from the Alexandria database"}, "ground_state": {"method": "r²SCAN", "program": "our DFT code", "energy_above_hull_meV_per_atom": 66, "magnetic_order": "antiferromagnetic"}, "notes_on_the_results": {"notes": ["Within 1.5 eV of the Fermi level the density of states, per eV and atom and averaged over about 0.1 eV, is highest (1.52) at −1.35 eV. Within 1.5 eV of the Fermi level it is lowest (0.32) at +1.45 eV.", "The remaining notes are on the crystal's structure and ground state.", "In its magnetic order, a distortion strains the crystal by up to 0.3%, which is averaged out in the structure that is given."]}, "run_times": {"this_property": ["Our DFT code, r²SCAN single point with density of states (16 atoms, 180 k-points, 1,280-point k-mesh for the density of states, spin-polarised): 3.4 min on 16 vCPUs (Intel Xeon)."]}}